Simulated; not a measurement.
{"step": "SiH4* + Cl* → SiH3* + HCl*", "covered_by": "Cl*, 11 in the cell, or 9.9 a nm²", "face": "CoSi₂(111)", "about": "Part of a network of reactions for the thermal atomic layer deposition of CoSi2 on itself. The slab was cut from the crystal at rev-vdW-DF2's lattice (a = 5.349 Å), and is 10.7 Å thick, with its lowest 50% of atoms held and Si outermost. In rev-vdW-DF2 it had the lowest surface energy of 18 endings of 9 low-index faces that aren't polar, each in its smallest cell, at chemical potentials midway between those of the film's equilibria with its two neighbouring solids. In rev-vdW-DF2's tests of this slab with Cl, CO and an adatom, a finer k-mesh than the energies' moved an energy of adsorption by up to 0.02 eV (1.6%), a wider cell (where the site was the same) by 0.01 eV (1.2%), and more held layers by 0.09 eV (7.5%), where the percentages are of those energies' mean size.", "method": "Plane-wave PAW DFT in our DFT code. rev-vdW-DF2 made the structures and vibrations, from starts that learned potentials proposed, and r²SCAN+rVV10, optB88-vdW and RPBE are single points on those structures. optB88-vdW is close kin to rev-vdW-DF2, so their agreement shows little. RPBE has no dispersion, so it binds large fragments too weakly, to the slab and to each other. A star marks what is adsorbed. Energies are electronic, with no zero-point energy unless they say so. PET-MAD ran with D3 dispersion. The slab is Co36Si72, with its lowest 54 atoms held, in a cell of 1.12 nm² by 27.5 Å, with a dipole correction. Its k-mesh is 2×2 shifted for structures and 3×3 shifted for energies, which are extrapolated from a Gaussian smearing of 0.2 eV. Each energy had a search for lower electronic states. rev-vdW-DF2's also tested for a magnet, and the other methods have spin only where it found one. In a bond or a structure the slab's atoms are marked (s) and the layer's (l), and z is from the slab's highest atom under the layer alone. Atoms count as bonded within 1.22 times the sum of their covalent radii plus 0.1 Å, and hollows of different stacking aren't told apart. Wavenumbers are with the slab held still, so by the reduced mass the stretch of a bond to one of its atoms is too low, by up to about half where that atom is much the lighter. The layer is held still too, so the stretch of a heavy atom's bond to one of its light atoms can be several times too low. The layer's copies are spectators, and whatever the equation names is added to them. Every structure has that same count, which stay whole on the slab but are arranged anew, and its energy is taken against the layer alone, as its own search arranged it, which needn't be the lowest way. What is added can squeeze the spectators into the rest of a small cell, which can cost more than on a wide face at this coverage. Only a metal atom that is added, bare or in a complex, may bond to spectators, and not if one of its ligands is their like. Any other bond to one counts as another species, and so as another step. Whether such a layer would form, or last at a process's temperature, isn't tested here. Each reactant and product is at its lowest found, in a cell of its own with the whole layer. But SiH4* was sought by landing the free molecule, so a lower form may lie behind a barrier. A path may pass through such a form, and the values still count from the given one.", "the_layer_alone_in_rev-vdW-DF2": {"copies_by_their_bonds": {"Cl to 1 Si": 9, "Cl to 1 Co and 1 Si": 2}, "it_rebuilds_the_face": "It moves atoms of the slab by up to about 1.5 Å."}, "search": "The learned potential PET-MAD began 36 scans and 80 guesses with the bonds half made, tried tops in 80 further arrangements of the spectators, and refined the lowest. DFT tried 1 of its lowest paths, and a lower one may exist. Moves between sites, of the spectators too, are taken to be faster than the step.", "known_errors": ["Against 15 barriers of small molecules on Ru, Rh, Ir and NiAl, derived from measurements (three are those of functionals that match molecular beams, one of them RPBE), the mean absolute error was 0.41 eV (46% of the mean size) in rev-vdW-DF2, 0.50 (55%) in r²SCAN+rVV10, 0.35 (39%) in optB88-vdW and 0.16 (18%) in RPBE. On average rev-vdW-DF2 put the 7 from the gas 0.56 eV (77%) too low, the 5 splittings on the surface 0.29 eV (31%) too low and the 3 recombinations 0.28 eV (22%) too high. In rev-vdW-DF2, 29 differences between them of over 0.2 eV (0.87 on average) were 58% off, and 86% had the right sign. So rev-vdW-DF2 missed our pass mark (0.2 eV and 25%, with differences under 50% off and 85% right in sign). RPBE met it. Trends between faces are barely tested. No measured case had a halogen, a precursor or a large ligand, or was on Mo or a silicide.", "That check is of clean faces. Among spectators only two values were checked, water's binding among O on Ru and CO's barrier to burning among O on Rh (with 0.44 of a layer, against the measured 0.5), and the mean absolute error was 0.18 eV (20% of the mean size) in rev-vdW-DF2, 0.33 (37%) in r²SCAN+rVV10, 0.18 (21%) in optB88-vdW and 0.27 (30%) in RPBE. These are too few for a pass.", "A lower arrangement may exist. A fragment that is no step's reactant has seldom had such a start.", "Of 161 random states and tops on covered faces, a search twice as long from another seed found one lower by over 0.1 eV for 29 (18%), by 1.12 eV at most, and only a higher one for 25. It found one for 1 of the 2 that had none.", "In 14 random cases with no spin in the narrower cells, VASP's r²SCAN+rVV10 gave the saddles' heights over their two ends within 0.008 eV of this program's on average (1.0% of their mean size), and 0.04 eV at worst."], "outcome": "The top is a saddle that was converged on DFT's forces, with a negative curvature along its mode. DFT relaxations from its two sides gave the structures before and after it. Those could stop at 0.05 eV/Å, so either may be a shelf and no true minimum.", "top_above_the_reactants_eV": {"covered": {"rev-vdW-DF2": 2.71, "r²SCAN+rVV10": 3.33, "optB88-vdW": 2.66, "RPBE": 3.36, "range": "0.70 eV, 23% of their mean size (0.67 eV without RPBE)"}}, "top_above_the_products_eV": {"covered": {"rev-vdW-DF2": 1.84, "r²SCAN+rVV10": 2.36, "optB88-vdW": 1.76, "RPBE": 2.43, "range": "0.67 eV, 32% of their mean size (0.60 eV without RPBE)"}}, "reaction_energy_eV": {"covered": {"r²SCAN+rVV10": 0.97, "optB88-vdW": 0.89, "RPBE": 0.93, "signs": "agree"}, "clean": {"rev-vdW-DF2": 0.05, "r²SCAN+rVV10": 0.07, "optB88-vdW": 0.16, "RPBE": -0.01}}, "rates": {"about": "By transition-state theory, at kT/h over the highest in free energy of the top and the two sides, with no tunnelling, diffusion or count of equivalent paths. Where two fragments meet, a constant is per site, and is to be multiplied by both coverages. The adsorbate's atoms vibrate harmonically on a rigid slab, with imaginary modes and those under 50 cm⁻¹ raised to that, which understates the entropy of what is loosely bound. They leave out the layer's own vibrations and the entropy of its arrangements.", "°C": [200, 300, 400], "forward": {"rev-vdW-DF2_zero_point_change_to_the_top_eV": -0.06, "rev-vdW-DF2_prefactor_over_the_top_at_300_°C_per_s": "2.4e+10", "log10_rate_constant_per_s": {"rev-vdW-DF2": [-17.8, -12.9, -9.5], "r²SCAN+rVV10": [-24.4, -18.4, -14.1], "optB88-vdW": [-17.2, -12.4, -9.1], "RPBE": [-24.7, -18.6, -14.3], "range": [7.5, 6.2, 5.2], "range_without_RPBE": [7.2, 6.0, 5.0]}}, "backward": {"rev-vdW-DF2_zero_point_change_to_the_top_eV": -0.08, "rev-vdW-DF2_prefactor_over_the_top_at_300_°C_per_s": "1.6e+11", "log10_rate_constant_per_s": {"rev-vdW-DF2": [-7.6, -4.3, -2.0], "r²SCAN+rVV10": [-13.1, -8.9, -5.9], "optB88-vdW": [-6.8, -3.6, -1.5], "RPBE": [-13.9, -9.5, -6.5], "range": [7.1, 5.9, 5.0], "range_without_RPBE": [6.3, 5.3, 4.4]}}}, "in_rev-vdW-DF2": {"apart": {"SiH4*": "it lies clear of the slab", "Cl*": "Cl to 1 Si", "HCl*": "it lies clear of the slab", "SiH3*": "Si to 1 Si"}, "along_the_path": {"before": {"eV_against_the_top_on_the_structures_mesh": -1.69, "parting_Si1–H4_Å": 1.5, "forming_H4–Cl6_Å": 3.09, "bonded": "Cl to 1 Si"}, "top": {"eV_against_the_top_on_the_structures_mesh": 0.0, "parting_Si1–H4_Å": 1.87, "forming_H4–Cl6_Å": 1.53, "bonded": "Si to 1 Si; Cl to 1 Si"}, "after": {"eV_against_the_top_on_the_structures_mesh": -1.35, "parting_Si1–H4_Å": 3.23, "forming_H4–Cl6_Å": 1.3, "bonded": "Si to 1 Si"}}, "at_the_top": {"bonds_to_the_slab_Å": {"Si1–Si(s)": [2.7], "Cl6–Si(s)": [2.32]}, "own_bonds_Å": {"Si1–H2": 1.47, "Si1–H3": 1.49, "Si1–H4": 1.87, "Si1–H5": 1.49, "H4–Cl6": 1.53}, "bader_charge_e": -0.14, "bader_charges_e": {"Si1": 2.03, "H2": -0.6, "H3": -0.63, "H4": 0.12, "H5": -0.62, "Cl6": -0.43}, "work_function_eV": {"the_layer_alone": 5.8, "with_it": 5.4}, "wavenumbers_cm-1": "602i 135 137 156 176 242 255 273 491 581 648 791 899 927 972 2148 2174 2281", "to_the_nearest_spectators_Å": ["H2–Cl(l) 2.27", "Cl6–Cl(l) 3.00", "Cl6–Cl(l) 3.11"], "structure_Å": "Si1 0.00 0.00 2.60; H2 -0.99 1.08 2.70; H3 1.31 0.48 3.14; H4 0.99 -1.30 1.69; H5 -0.47 -1.18 3.39; Cl6 2.03 -2.30 2.18; Si(s) 0.03 -0.30 -0.08; Si(s) 2.19 -3.00 -0.02; Cl(l) -2.34 2.55 1.60; Cl(l) 1.74 -4.94 0.79; Cl(l) 3.00 0.36 0.90"}}, "notes": ["The clean face's top is no saddle."], "doubts": ["Some of these results are doubtful; see the notes after them."], "notes_on_the_results": {"doubts": ["SiH4*, with the layer, moves an atom of the slab by about 1.47 Å, so it doesn't simply lie on the face as that was cut.", "Cl*, with the layer, moves an atom of the slab by about 1.14 Å, so it doesn't simply lie on the face as that was cut.", "HCl*, with the layer, moves an atom of the slab by about 1.22 Å, so it doesn't simply lie on the face as that was cut.", "SiH3*, with the layer, moves an atom of the slab by about 1.38 Å, so it doesn't simply lie on the face as that was cut.", "In rev-vdW-DF2 1 of 5 starts of SiH3* didn't stay as they were. The lowest of those moved an atom of the surface by 2.2 Å, 0.64 eV below the given state, which may be short-lived.", "The top, with the layer, moves an atom of the slab by about 1.25 Å, so it doesn't simply lie on the face as that was cut."]}, "run_times": ["a search for a fragment's layers with the learned potential PET-MAD (126 atoms): 2,509 s on 16 vCPUs (AMD EPYC).", "anneals by molecular dynamics, and relaxations with a learned potential, and not DFT (119 atoms): 93 s on one shared H100.", "relaxations with a learned potential, and not DFT (119 atoms): 2 s on one shared H100.", "rev-vdW-DF2 relaxation of a slab in our DFT code, 5 runs (119 atoms): 112 to 124 s each on 16 vCPUs (AMD EPYC, Intel Xeon).", "rev-vdW-DF2 single point on a slab in our DFT code, with a search for lower electronic states, 3 runs (119 to 125 atoms): 58 to 474 s each on 16 vCPUs (AMD EPYC, Intel Xeon).", "a search for a fragment's poses with the learned potential PET-MAD (113 atoms): 238 s on 16 vCPUs (AMD EPYC).", "a search for a step's saddles with the learned potential PET-MAD, 2 runs (114 to 125 atoms): 4,359 to 9,140 s each on 16 vCPUs (AMD EPYC, Intel Xeon).", "a search for a fragment's poses among spectators with the learned potential PET-MAD (124 atoms): 1,003 s on 16 vCPUs (Intel Xeon).", "rev-vdW-DF2 search for a saddle and its ends in our DFT code, with the learned potential PET-MAD choosing the steps (125 atoms): 1,751 s on 16 vCPUs (Intel Xeon).", "r²SCAN+rVV10 single point on a slab in our DFT code, with a search for lower electronic states, 2 runs (119 to 125 atoms): 151 to 208 s each on 16 vCPUs (AMD EPYC).", "optB88-vdW single point on a slab in our DFT code, with a search for lower electronic states, 2 runs (119 to 125 atoms): 83 to 103 s each on 16 vCPUs (AMD EPYC, Intel Xeon).", "RPBE single point on a slab in our DFT code, with a search for lower electronic states, 2 runs (119 to 125 atoms): 59 to 66 s each on 16 vCPUs (AMD EPYC, Intel Xeon).", "rev-vdW-DF2 force constants of an adsorbate by finite differences in our DFT code (125 atoms): 691 s on 16 vCPUs (Intel Xeon)."]}